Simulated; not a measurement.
{"formula": "V2Pd5Pt4", "space_group": "P2/m", "property": "relaxed structure and formation energy", "method": {"name": "r²SCAN", "program": "dft", "known_error": "On magnetic metals in our tests, it missed measured formation enthalpies by 0.08 eV per atom and volumes by 2% on average. Its competing phases and elements may have used any of our builds. Put on one zero, their energies agreed within 0.13 meV per atom in nine of ten, but about one magnetic run in fifty ended in another state."}, "notes": ["A learned potential took the relaxation's first steps, and DFT finished it. No distortion of lower symmetry was looked for, except any that an order of spins or orbitals brings, so the crystal may be unstable against one.", "The values with spin–orbit coupling rest on a further run, with no atom moved and the spins started along c. All the others leave it out.", "The hull is built from a list of measured and predicted phases of these elements, in the same method. Most of those were relaxed by a learned potential and then loosely by DFT, which in a few left the potential's cell as it was.", "In our tests the cohesive energies of 22 transition metals missed by 0.4 eV per atom on average, and a compound carries its elements' errors in proportion.", "The states at the Fermi level are averaged over about 0.1 eV.", "A label such as Pd1 counts that element's sites, in the structure's order.", "The formation energy is relative to bcc V, fcc Pd (ferromagnetic in r²SCAN, unlike the real metal; the moments lower that metal by about 10 meV per Pd atom) and fcc Pt.", "Our list of phases has no other structure of this formula, so none was compared."], "caution": "Some of these results are doubtful; see the notes after them.", "structure": {"cell": {"a": 6.864, "b": 2.718, "c": 8.887, "beta": 93.79}, "sites": [["V", "2m", 0.4276, 0, 0.3578], ["Pd", "1a", 0, 0, 0], ["Pd", "2m", 0.0558, 0, 0.3088], ["Pd", "2m", 0.3243, 0, 0.8412], ["Pt", "2n", 0.2505, 0.5, 0.5628], ["Pt", "2n", 0.3192, 0.5, 0.1204]], "relaxed_in": "r²SCAN", "before_relaxation": {"source": "a calculated one from the Alexandria database", "space_group": "P2/m", "cell": {"a": 6.937, "b": 2.734, "c": 8.934, "beta": 93.95}, "sites": [["V", "2m", 0.4276, 0, 0.3595], ["Pd", "1a", 0, 0, 0], ["Pd", "2m", 0.0531, 0, 0.3101], ["Pd", "2m", 0.3251, 0, 0.8439], ["Pt", "2n", 0.2538, 0.5, 0.5632], ["Pt", "2n", 0.3192, 0.5, 0.1244]]}}, "values": {"formation_energy_eV_per_atom": -0.268, "energy_above_hull_meV_per_atom": 79, "cohesive_energy_eV_per_atom": 5.05, "band_gap_eV": 0.0, "states_at_fermi_level_per_eV_per_atom": 0.86, "unenhanced_sommerfeld_coefficient_mJ_per_K2_per_mol_of_atoms": 2.02, "density_g_per_cm3": 14.19, "volume_Å3_per_atom": 15.04, "magnetic_order": "antiferromagnetic", "kind_of_order_is_decided_in_this_method": true, "net_moment_μB_per_formula_unit": 0.0, "formation_energy_with_spin_orbit_eV_per_atom": -0.261, "band_gap_with_spin_orbit_eV": 0.0, "states_at_fermi_level_with_spin_orbit_per_eV_per_atom": 0.85, "dimensions_of_bonding": 3, "is_polar": false, "nearest_neighbours_Å": {"V–Pd": 2.53, "V–Pt": 2.58, "Pd–Pd": 2.71}, "neighbours": {"V": "2 Pd at 2.53 and 2.56 Å, 6 Pt (2 at 2.58, 2 at 2.63 and 2 at 2.65 Å) and 3 V (1 at 2.65 and 2 at 2.72 Å)", "Pd1": "6 Pd (2 at 2.71, 2 at 2.72 and 2 at 2.75 Å) and 4 Pt at 2.74 Å", "Pd2": "1 V at 2.56 Å, 4 Pd (2 at 2.72, 1 at 2.75 and 1 at 2.85 Å) and 6 Pt (2 at 2.81, 2 at 2.88 and 2 at 2.89 Å)", "Pd3": "1 V at 2.53 Å, 4 Pd (1 at 2.71, 2 at 2.72 and 1 at 2.85 Å) and 6 Pt (2 at 2.80, 2 at 2.83 and 2 at 2.84 Å)", "Pt1": "4 V (2 at 2.63 and 2 at 2.65 Å), 2 Pt at 2.72 Å and 6 Pd (2 at 2.81, 2 at 2.84 and 2 at 2.89 Å)", "Pt2": "2 V at 2.58 Å, 2 Pt at 2.72 Å and 8 Pd at 2.74 to 2.88 Å"}, "lowest_mixture_of_other_formulas": [{"formula": "VPd4Pt3", "space_group": "Immm", "share_of_atoms": 0.455, "formation_energy_eV_per_atom": -0.276, "structure_is_from": "Alexandria"}, {"formula": "VPt2", "space_group": "Immm", "share_of_atoms": 0.29, "formation_energy_eV_per_atom": -0.615, "structure_is_from": "the Materials Project"}, {"formula": "VPd8", "space_group": "I4/mmm", "share_of_atoms": 0.256, "formation_energy_eV_per_atom": -0.173, "structure_is_by_analogy": true}], "energy_above_that_mixture_meV_per_atom": 79}, "notes_on_the_results": {"notes": ["Only some starts reach its moments, and DFT often gives such a metal moments that the real one lacks, so this one's may not be real."]}, "run_times": {"relaxation_and_ground_state": ["The learned potential PET-OMat, first guess at the structure, which DFT may not use (11 atoms): 8 s on 4 vCPUs (Intel Xeon).", "r²SCAN single point, 7 runs (11 atoms): from 25 s (288 k-points, light settings) to 37 s (320 k-points, light settings) on 4 vCPUs (Intel Xeon), summing to 3.4 min.", "r²SCAN single point, 30 runs: from 8 s (11 atoms, 288 k-points, spin-polarised, light settings) to 84 s (22 atoms, 320 k-points, spin-polarised) on 16 vCPUs, summing to 13 min.", "r²SCAN relaxation, 6 runs (spin-polarised): from 26 s (11 atoms, 216 k-points, 7 steps) to 74 s (11 atoms, 216 k-points, 8 steps) on 16 vCPUs, summing to 4.7 min.", "r²SCAN single point with band energies (22 atoms, 320 k-points, bands at 236 k-points, spin-polarised): 1.8 min on 16 vCPUs (AMD EPYC).", "r²SCAN single point with density of states (22 atoms, 72 k-points, 576-point k-mesh for the density of states, spin-polarised): 46 s on 16 vCPUs (AMD EPYC).", "r²SCAN+SOC single point with density of states (22 atoms, 72 k-points, 576-point k-mesh for the density of states): 4.4 min on 16 vCPUs (Intel Xeon).", "Together these used 6.8 vCPU-hours."]}}